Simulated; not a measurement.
{"formula": "HfZrIr2Sb2", "space_group": "Pm", "property": "refractive index and optical absorption", "method": {"name": "r²SCAN by independent particles, moved to HSE06's gap, without excitons, local fields, phonons or spin–orbit coupling", "program": "dft", "known_error": "In our tests on 54 crystals with direct gaps over 1.2 eV, it missed the refractive index measured below the gap by 3% on average, while Abbe numbers were about a quarter too high, and absorption near the edge was often only half the measured."}, "notes": ["The onsets share the error of HSE06's gap. In our tests on nine compounds of Pd, Pt or Ir without moments, none an oxide, fluoride or chloride, HSE06 missed the measured gap by 0.3 eV on average, either way.", "The remaining notes are on the crystal's structure and ground state.", "The gap in r²SCAN is typically 20 to 30% too narrow, by our tests.", "With spin–orbit coupling a gap in r²SCAN is usually too narrow, so it needn't be nearer the real one than the gap without."], "caution": "Some of these results are doubtful; see the notes after them.", "structure": {"cell": {"a": 8.931, "b": 4.465, "c": 13.396, "beta": 109.47}, "sites": [["Hf", "1a", 0, 0, 0], ["Hf", "1a", 0.2498, 0, 0.5004], ["Hf", "1a", 0.4998, 0, 0], ["Hf", "1b", 0.1252, 0.5, 0.7504], ["Zr", "1a", 0.7504, 0, 0.5006], ["Zr", "1b", 0.3748, 0.5, 0.2501], ["Zr", "1b", 0.6252, 0.5, 0.7506], ["Zr", "1b", 0.8751, 0.5, 0.2501], ["Ir", "1a", 0.1876, 0, 0.8752], ["Ir", "1a", 0.4365, 0, 0.3758], ["Ir", "1a", 0.688, 0, 0.8764], ["Ir", "1a", 0.939, 0, 0.3758], ["Ir", "1b", 0.062, 0.5, 0.1239], ["Ir", "1b", 0.3111, 0.5, 0.625], ["Ir", "1b", 0.5617, 0.5, 0.124], ["Ir", "1b", 0.8143, 0.5, 0.6262], ["Sb", "1a", 0.1249, 0, 0.2499], ["Sb", "1a", 0.3745, 0, 0.7503], ["Sb", "1a", 0.6247, 0, 0.2499], ["Sb", "1a", 0.876, 0, 0.7509], ["Sb", "1b", 0.0008, 0.5, 0.5006], ["Sb", "1b", 0.2498, 0.5, 0.9996], ["Sb", "1b", 0.4996, 0.5, 0.5007], ["Sb", "1b", 0.75, 0.5, 0.0002]], "relaxed_in": "r²SCAN", "starting_structure": "a calculated one from the Open Quantum Materials Database"}, "values": {"refractive_index_at_long_wavelengths": 3.69, "electronic_permittivity": 13.6, "refractive_index_at_589_nm": 4.35, "birefringence_at_long_wavelengths": 0.001, "birefringence_at_589_nm": 0.002, "abbe_number": null, "onset_of_direct_absorption_at_1_per_μm_eV": 2.07, "onset_above_band_gap_eV": 0.04, "onset_of_direct_absorption_at_10_per_μm_eV": 2.72, "direct_absorption_at_589_nm_per_μm": 1.4, "efficiency_of_an_ideal_solar_cell_0.5_μm_thick_by_direct_absorption_percent": 20.5}, "ground_state": {"method": "r²SCAN", "program": "dft", "energy_above_hull_meV_per_atom": 0, "magnetic_order": "none"}, "notes_on_the_results": {"notes": ["Every transition is moved up by 0.37 eV, which makes the least direct gap 2.03 eV, as in HSE06. That is also its band gap.", "The transition across r²SCAN's least direct gap, at Γ, is allowed: its Kane energy 2|p|²/m is 4.98 eV, as a mean over polarisations. That is summed over the 3 transitions within about 0.03 eV of the lowest.", "Up to 9 eV, the mean ε₂, smoothed by 0.1 eV, has peaks of 30 at 3.8 eV and 20 at 5.3 eV.", "Light of 589 nm lies above the direct gap, so the index there is the real part of a complex one, which we haven't tested and which can change fast with the wavelength. The mean index rises by 0.5705 from 656 to 486 nm, for an Abbe number of 5.9, which doesn't count, since the crystal absorbs at or near those wavelengths.", "Sunlight (AM1.5G) offers 13.9 mA/cm² above the band gap of 2.03 eV, of which a film 500 nm thick on a mirror, with no reflection at its front, absorbs 12.9. With only the radiative loss of a perfect absorber with that gap, a film's efficiency would be 20.5%.", "Spin–orbit coupling, which is left out, narrows the least direct gap by 0.16 eV, and may move the onsets by as much. The absorption at 589 nm could then be much stronger.", "The remaining notes are on the crystal's structure and ground state.", "The ground state's band edges weren't searched for again with spin–orbit coupling, so its gap with that may be too wide."]}, "run_times": {"this_property": ["HSE06 single point with band energies (24 atoms, 18 k-points, bands at 9 k-points): 1.9 min on 16 vCPUs (AMD EPYC).", "r²SCAN single point with independent-particle optics (24 atoms, 48 k-points, 24-point k-mesh for the optics, 380 bands, k·p interpolation between the k-points): 2.1 min on 16 vCPUs (Intel Xeon).", "r²SCAN single point with independent-particle optics (24 atoms, 48 k-points, 1 k-point for the optics, 119 empty bands): 56 s on 16 vCPUs (AMD EPYC).", "Together these used 78 vCPU-minutes."]}}